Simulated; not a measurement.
{"material": "amorphous Ge₃₁As₂₈Se₄₁", "nominal_atomic_percent": {"As": 28.0, "Ge": 31.0, "Se": 41.0}, "how_its_cells_were_made": "A learned potential (a NEP) cooled 6 melts of about 100 atoms (starting temperature 1200 K) at 0.7 K/ps, under 0.3 GPa, and another, PET-MAD, annealed them. VASP, in r²SCAN+rVV10 without spin, then relaxed each glass's atoms and volume at 0 K. The melts were cooled under a load, which was chosen to bring six trial glasses near their measured densities. So fast a quench leaves more disorder than a real glass has, and the composition may really crystallise or unmix.", "cell": "Number 4 of 6. One cell's values scatter about the glass's.", "atoms_in_the_cell": {"As": 28, "Ge": 31, "Se": 41}, "structure": {"method": "A learned potential's quench, last relaxed in r²SCAN+rVV10 by our DFT code.", "cubic_cell_side_angstrom": 13.939, "positions_angstrom": {"As": [[10.02, 10.72, 2.67], [7.21, 2.98, 2.23], [0.08, 10.31, 3.53], [12.05, 2.93, 3.86], [11.12, 12.78, 3.53], [10.56, 5.63, 10.33], [7.32, 6.35, 8.55], [1.54, 5.82, 2.28], [9.59, 13.32, 5.38], [7.36, 0.96, 0.82], [10.22, 4.89, 7.04], [3.87, 2.67, 6.63], [10.82, 5.73, 12.69], [0.0, 3.54, 5.39], [9.36, 11.74, 0.45], [12.9, 11.92, 4.99], [12.59, 8.57, 10.42], [12.14, 7.74, 0.8], [1.35, 3.59, 3.28], [5.07, 6.71, 9.62], [7.01, 4.04, 6.09], [8.62, 5.72, 5.26], [6.11, 3.44, 12.18], [11.14, 0.68, 6.92], [1.03, 12.63, 0.47], [8.23, 4.04, 8.31], [7.23, 13.04, 2.46], [6.9, 11.48, 0.53]], "Ge": [[4.06, 4.34, 9.48], [12.74, 10.4, 8.72], [13.81, 9.72, 12.33], [5.2, 13.85, 3.64], [8.84, 7.25, 10.3], [6.67, 4.53, 0.38], [2.7, 7.09, 4.13], [3.83, 12.6, 6.64], [12.21, 9.94, 1.89], [3.82, 9.34, 3.79], [13.39, 8.14, 4.58], [2.38, 0.73, 6.96], [10.47, 2.77, 5.76], [3.41, 9.41, 11.22], [4.94, 2.27, 2.9], [3.5, 3.57, 4.41], [11.62, 3.39, 12.72], [3.42, 1.52, 10.53], [10.52, 0.75, 10.46], [8.97, 0.4, 12.6], [11.56, 10.48, 6.5], [5.28, 1.49, 13.47], [13.28, 1.4, 0.31], [6.77, 9.14, 1.45], [4.73, 7.99, 0.52], [8.51, 6.1, 13.71], [6.27, 10.88, 9.11], [13.16, 6.55, 2.73], [2.54, 11.22, 4.97], [9.62, 11.1, 10.72], [2.25, 8.85, 9.14]], "Se": [[8.18, 2.16, 5.25], [9.29, 1.04, 8.4], [3.86, 7.66, 7.76], [0.42, 0.15, 12.57], [0.38, 1.14, 5.64], [3.45, 7.4, 12.5], [9.39, 9.31, 9.18], [5.53, 10.31, 11.44], [1.78, 11.05, 11.87], [0.38, 7.86, 13.74], [0.14, 0.21, 2.15], [9.83, 9.94, 12.81], [7.58, 7.52, 6.49], [11.75, 12.23, 10.22], [4.25, 12.27, 8.95], [4.48, 5.69, 4.86], [0.55, 7.27, 9.8], [3.18, 9.51, 1.49], [10.84, 1.62, 0.26], [4.84, 5.75, 1.37], [8.74, 7.74, 1.56], [3.07, 12.9, 3.29], [5.31, 2.26, 9.26], [8.39, 2.65, 11.72], [7.78, 12.51, 10.53], [2.44, 4.24, 7.73], [4.32, 13.82, 12.01], [6.24, 9.26, 3.76], [2.92, 3.69, 11.52], [1.08, 10.65, 8.04], [13.71, 3.68, 13.93], [7.26, 7.27, 12.05], [12.79, 11.38, 13.92], [9.36, 11.34, 6.69], [11.31, 5.1, 3.14], [1.13, 7.25, 5.96], [3.51, 2.01, 1.01], [12.27, 2.42, 10.6], [11.35, 8.23, 5.76], [5.84, 13.68, 5.92], [1.56, 0.81, 9.24]]}}, "density": {"method": "The volume that VASP's r²SCAN+rVV10 gave after the learned potential's quench.", "known_error": "It was about 4% under the measured density in 32 chalcogenide glasses and films.", "g_per_cm3": 4.65}, "thermal_conductivity": {"method": "Calculated by the harmonic theory of Allen and Feldman, in r²SCAN+rVV10 without spin, by our plane-wave PAW DFT code. That relaxed the cell's atoms again at its volume, to 0.003 eV/Å, and found its force constants by perturbation theory, at 300 eV and Γ. They were interpolated to 4×4×4 wavevectors, with the long-ranged forces of the Born charges. A mode's diffusivity sums its couplings to the others by the heat flux, and we gave that sum's delta function a Gaussian's standard deviation of 0.44 meV, which is four spacings of the lower half of the modes. The modes have Bose–Einstein statistics, and the structure is frozen at every temperature. Anharmonicity, the long free paths of sound waves, any electrons' heat and a film's interfaces are left out.", "known_error": "It usually reads low, and it failed its check on changes. For about 35 chalcogenide glasses and films at room temperature, it gave a median of about 0.75 of the measured value, and 0.6 to 1.15 for eight in ten. Most bulk selenides read about 0.7, as did Ge₂Sb₂Te₅, the best-measured film, while one laboratory's films and two Te-rich glasses mostly read high. It followed the changes among bulk Ge–Ga–Se glasses, but among like tellurides it did worse than assuming none. Other temperatures are unchecked, and many such glasses soften or crystallise below 600 K.", "at_300_k_w_per_m_k": 0.184, "along_x_y_and_z_at_300_k_w_per_m_k": [0.162, 0.191, 0.198], "by_temperature_w_per_m_k": {"100 K": 0.162, "150 K": 0.174, "200 K": 0.18, "250 K": 0.182, "300 K": 0.184, "400 K": 0.185, "500 K": 0.186, "600 K": 0.187}}, "dielectric_response": {"method": "Perturbation theory in r²SCAN+rVV10 by our DFT code, on one shifted k-point, with the ions' part from the harmonic modes at Γ. One soft mode can dominate that part in a cell.", "known_error": "These weren't checked against measurements, and defect levels in a quenched cell's gap can inflate them. In 99 chalcogenide cells the electronic constant was a median 6% above that of a method in VASP, and the static one 9%. In this cell, the program warned that the k-points may be too few for this response.", "electronic_dielectric_constant": 11.0, "static_dielectric_constant": 15.4, "mean_born_charges_e": {"As": 0.15, "Ge": 1.98, "Se": -1.6}}, "run_times": ["r²SCAN+rVV10 relaxation, perturbation theory with a field and Allen–Feldman sums in our DFT code (100 atoms): 1,259 s on 16 vCPUs (AMD EPYC)."]}